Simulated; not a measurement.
{"formula": "Co2Ge3S3", "space_group": "R-3", "property": "point defect", "of": {"defect": "Cl on S's site", "site": ["S", "18f", 0.0538, 0.4529, 0.1002]}, "method": {"name": "DD-RSH-CAM supercell at one k-point, with the atoms held where r²SCAN left them after a search in PBEsol, and corrected for its size", "program": "VASP 6.6.1, with our DFT code for the band gap and the permittivities, and pydefect 0.10.1 for the correction", "known_error": "Seventeen donors' levels were 0.19 eV from measured ones on average, but the six deeper than 0.1 eV were 0.4 off and the worst 1.7."}, "caution": "Some of these results are doubtful; see the notes after them.", "values": {"host_band_gap_eV": 0.71, "stable_charges": null, "transition_levels": null}, "structure": {"cell": {"a": 11.304, "c": 13.877}, "sites": [["Co", "6c", 0, 0, 0.2447], ["Co", "18f", 0.0004, 0.4981, 0.7563], ["Ge", "18f", 0.0109, 0.8376, 0.3396], ["Ge", "18f", 0.0602, 0.4557, 0.6057], ["S", "18f", 0.0189, 0.8381, 0.8345], ["S", "18f", 0.0538, 0.4529, 0.1002]], "relaxed_in": "r²SCAN", "starting_structure": "a calculated one from the Materials Project"}, "ground_state": {"method": "r²SCAN", "program": "our DFT code", "energy_above_hull_meV_per_atom": 0, "magnetic_order": "none"}, "notes_on_the_results": {"notes": ["Charges from +1 to −1 were calculated, in a supercell of 64 atoms whose images lie 11.3 Å apart. There, at one mean-value k-point, away from Γ, VASP relaxed eleven defect structures with PBEsol, and then, with r²SCAN, the best at each charge that the defect held. A relaxation stops, often at its first step in the second functional, once it is predicted to gain under 4 meV more in the first or 8 meV in the second, and that gain is counted. One that runs out of steps may have up to 50 meV left. The size correction (after Kumagai and Oba) uses a static permittivity of 22. Of two sites it is on the one that is lowest at a charge of +1, by 0.01 eV in PBEsol. Its other charges were started only there, and on another site its levels may differ.", "VASP then ran DD-RSH-CAM on two of the defect's structures and on the perfect cell, with the atoms held. Those are the states that were stable in r²SCAN or might become so, and the hybrid hasn't tested any other charge. The valence-band top is the perfect cell's highest level, moved by r²SCAN's step from its k-point to the true top, and the gap of 0.7 eV is DD-RSH-CAM's by our DFT code. DD-RSH-CAM's share of exact exchange falls from 100% at short range to 6% at long range, which is the inverse of the crystal's electronic permittivity, and is half way between at 0.4 Å. Where a band edge is made of d levels whose shell isn't full, DD-RSH-CAM's gap can be far too wide: by 1 to 3 eV in the monoxides from MnO to NiO (Liu et al., 2020, J. Phys.: Condens. Matter 32, 015502). In our tests it is 0.7 eV too wide in TiO₂, whose shell is empty, and in LiCoO₂, whose cobalt has no moment, it is 6.5 eV where HSE06 gives 4.2.", "The defect seems to be neutral at every Fermi level, with no level found in the gap. No positive state was found to be stable in the gap. No negative state was found to be stable in the gap.", "Counting from the valence-band top, the study from r²SCAN's energies, in HSE06's gap of 1.2 eV, has (+1/0) shallow, about 0.048 eV from the conduction-band bottom by a hydrogen-like model.", "At a charge of 0, with one unpaired electron, it has 2 Co at 2.27 to 2.30 Å and 1 Ge at 2.52 Å, where S had 2 Co at 2.23 to 2.26 Å and 2 Ge at 2.38 to 2.56 Å (of which 1 Ge is now 2.90 Å away).", "At a charge of 0, DD-RSH-CAM leaves a force of 0.9 eV/Å, net of any in the perfect cell, on an atom, so that state might gain up to some tenths of an eV by relaxing.", "At a charge of 0 the host's own atoms have taken moments in the hybrid, which the runs without spin lack. That can make it far too stable, so these levels and energies can't be trusted. At a charge of −1 the extra electrons spread widely from each of the search's usual starting structures that settled in PBEsol, whose conduction band lies too low. So four distorted starting structures were relaxed again at a k-point where that band lies 0.08 eV higher. None gave a settled structure with those electrons localised in the gap. A DX centre isn't ruled out.", "In our runs such a defect very seldom keeps an odd electron at every Fermi level, so another stable charge and its level may well have been missed. Only the nearest neighbours are listed, so longer bonds may be left out.", "The remaining notes are on the crystal's structure and ground state.", "At its size, the gap in r²SCAN is typically 20 to 40% too narrow, by our tests, and can be under half the real one."]}, "run_times": {"this_property": ["Our DFT code, r²SCAN DFPT permittivity and Born charges with their ground state (32 atoms, 54 k-points, further k-points of its own for the field's response): 88 s on 16 vCPUs (AMD EPYC).", "Our DFT code, RPA@r²SCAN dielectric matrix at one q-point with its ground state (32 atoms, 1 k-point, 2,135 empty bands, 100 eV screening cutoff): 68 s on 16 vCPUs (AMD EPYC).", "Our DFT code, DD-RSH-CAM single point, 2 runs (32 atoms, 32 k-points): 7.4 to 7.9 min each on 16 vCPUs (AMD EPYC).", "Our DFT code, DD-RSH-CAM's screened stand-in single point with band energies (32 atoms, 32 k-points, bands at 1 k-point): 3.8 min on 32 vCPUs (AMD EPYC).", "Our DFT code, r²SCAN single point (32 atoms, 3×3×3 k-mesh): 19 s on 4 vCPUs (Intel Xeon 6975P-C).", "Our DFT code, HSE06 single point with band energies (32 atoms, 32 k-points, bands at 1 k-point): 2.2 min on 32 vCPUs (AMD EPYC).", "Our DFT code, HSE06 single point (32 atoms, 32 k-points): 4.6 min on 16 vCPUs (AMD EPYC).", "Our DFT code, r²SCAN single point with band energies (32 atoms, 54 k-points, bands at 4 k-points): 10 s on 16 vCPUs (AMD EPYC).", "Our DFT code, r²SCAN DFPT Γ-point phonons, permittivity and Born charges with their ground state (32 atoms, 54 k-points, further k-points of its own for the field's response): 10 s on one H100 GPU.", "pydefect, finite-size charge corrections, 11 runs: 1 to 2 s each on 4 vCPUs, summing to 19 s.", "Its runs, timed or not, include those on the perfect crystal, and the semilocal search for the defect's structures."]}}